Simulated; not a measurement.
{"material": "amorphous Fe₆₉B₂₆Ta₅", "nominal_atomic_percent": {"B": 26.0, "Fe": 69.0, "Ta": 5.0}, "how_its_cells_were_made": "The learned potential PET-OMat-S 1.0 cooled 4 melts of about 100 atoms (starting temperature 2500 to 2700 K) at 67 to 73 K/ps, with its pressure corrected to DFT's, to 45% of their starting temperature, and then to 300 K in a few ps. VASP, in r²SCAN at one k-point, with collinear spin from a ferromagnetic start, then relaxed each glass's atoms and volume at 0 K. So fast a quench leaves more disorder than a real glass has, and the composition may really crystallise or unmix.", "cell": "Number 2 of 4. One cell's values scatter about the glass's.", "atoms_in_the_cell": {"B": 27, "Fe": 71, "Ta": 5}, "structure": {"method": "A learned potential's quench, relaxed in r²SCAN by VASP.", "cubic_cell_side_angstrom": 10.222, "positions_angstrom": {"B": [[9.64, 0.55, 1.65], [4.35, 3.04, 6.83], [8.43, 8.87, 9.08], [0.69, 1.8, 9.07], [5.8, 9.33, 7.59], [0.54, 6.07, 8.57], [2.96, 5.75, 4.39], [5.43, 6.89, 2.77], [1.86, 7.03, 5.35], [3.38, 1.39, 9.56], [8.34, 1.42, 6.86], [3.5, 6.75, 8.07], [8.67, 6.5, 0.83], [9.21, 6.57, 4.33], [6.68, 2.35, 9.5], [1.39, 7.82, 3.82], [2.47, 4.19, 1.67], [7.58, 5.63, 7.67], [4.63, 3.11, 3.31], [1.68, 2.61, 1.97], [6.35, 10.01, 1.57], [7.96, 3.27, 0.2], [1.34, 9.01, 9.42], [0.97, 1.05, 4.9], [4.14, 0.56, 5.35], [6.68, 8.01, 5.26], [4.29, 9.8, 3.98]], "Fe": [[8.33, 8.5, 4.25], [3.6, 7.76, 3.66], [0.28, 1.59, 6.96], [10.09, 9.41, 7.65], [4.19, 9.88, 1.95], [9.99, 2.6, 0.64], [0.83, 5.65, 4.28], [9.34, 0.21, 5.41], [5.29, 1.02, 0.17], [4.35, 4.35, 5.05], [6.6, 4.5, 9.15], [8.24, 2.6, 2.45], [1.72, 0.85, 0.77], [6.48, 2.43, 7.36], [2.7, 2.01, 5.71], [9.91, 0.06, 9.87], [8.38, 4.71, 1.59], [7.71, 1.12, 0.65], [2.42, 5.13, 8.47], [4.59, 4.95, 7.6], [3.41, 9.55, 9.96], [8.03, 0.39, 3.18], [8.77, 2.28, 8.74], [4.41, 0.83, 7.46], [2.11, 3.12, 10.13], [1.99, 0.29, 8.25], [8.74, 4.6, 4.26], [2.28, 4.47, 6.13], [8.91, 5.07, 9.26], [0.46, 3.79, 8.39], [3.77, 2.45, 1.53], [0.23, 9.63, 3.48], [5.84, 1.41, 2.91], [4.15, 7.5, 1.31], [10.06, 7.67, 9.83], [6.04, 3.36, 1.2], [0.3, 4.09, 2.64], [9.11, 7.09, 7.74], [4.35, 5.12, 2.66], [2.21, 6.17, 2.39], [2.51, 2.6, 7.91], [0.21, 1.76, 3.14], [6.05, 8.8, 3.27], [5.53, 6.41, 4.73], [6.27, 6.03, 1.08], [5.25, 2.28, 5.14], [3.64, 6.74, 6.11], [10.17, 7.91, 5.59], [2.39, 7.2, 9.82], [1.58, 7.6, 7.53], [0.21, 5.5, 6.57], [9.92, 6.94, 2.49], [7.81, 8.78, 6.91], [3.9, 8.66, 7.88], [7.5, 6.59, 3.06], [7.29, 0.37, 8.45], [8.63, 3.84, 6.91], [3.9, 4.94, 0.29], [0.36, 3.19, 5.16], [7.45, 6.99, 9.44], [7.88, 6.42, 5.76], [4.92, 6.83, 9.45], [4.83, 8.74, 5.72], [6.04, 7.04, 7.32], [4.62, 3.0, 9.06], [2.73, 1.07, 3.42], [6.5, 4.46, 6.12], [6.47, 4.1, 3.56], [6.06, 8.99, 9.83], [2.48, 3.71, 3.68], [7.87, 2.39, 4.92]], "Ta": [[1.55, 8.63, 1.58], [0.74, 5.35, 0.51], [2.23, 9.43, 5.56], [6.6, 0.26, 5.53], [8.36, 8.76, 1.36]]}}, "density": {"method": "The volume that VASP's r²SCAN gave after the learned potential's quench.", "known_error": "Against 31 measured amorphous metals it was 3% high on average, and its root-mean-square error in a change was 9%.", "g_per_cm3": 8.02}}